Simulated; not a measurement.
{"formula": "BaSeF6", "space_group": "R-3m", "property": "band gap", "method": {"name": "HSE06, without phonons or spin–orbit coupling, but for the values that name the coupling", "program": "our DFT code"}, "notes": ["HSE06's band edges were sought on its k-mesh, at points where the ground state's bands lie at or near their edges, and where its own levels pointed to a narrower gap. So a place that symmetry doesn't fix is usually taken from those bands, and is only rough.", "Coordinates of k are in the reciprocal axes of the conventional cell."], "values": {"band_gap_eV": 5.2, "gap_type": "indirect", "valence_top_at": "near k = (0.35, 0.35, 0)", "conduction_bottom_at": "zone-boundary point k = (0.5, 0, 0.5)", "least_direct_gap_eV": 5.31, "least_direct_gap_at": "zone-boundary point k = (0.5, 0, 0.5)", "band_gap_with_spin_orbit_eV": 5.18}, "structure": {"cell": {"a": 5.311, "c": 15.208}, "sites": [["Ba", "3a", 0, 0, 0], ["Se", "3b", 0, 0, 0.5], ["F", "18h", 0.1667, 0.8333, 0.4225]], "relaxed_in": "r²SCAN", "starting_structure": "a calculated one from the Alexandria database"}, "ground_state": {"method": "r²SCAN", "program": "our DFT code", "energy_above_hull_meV_per_atom": 139, "band_gap_eV": 4.22, "magnetic_order": "none"}, "repeats": [{"of": "relaxation and ground state", "report": ["VASP relaxed BaSeF₆ again in r²SCAN, from our DFT code's structure but with its own starting spins, with VASP's own PAW files and energies of the elements. Our DFT code's values are in brackets.", "It has space group R-3m, with a = 5.313 Å (5.311 Å), c = 15.190 Å (15.208 Å), and no atom shifted by more than 0.002 Å within the cell.", "Formation energy: −2.595 eV per atom (−2.577).", "Volume: 15.47 Å³ per atom (15.48).", "Gap in HSE06: 5.22 eV (5.20).", "Gap in r²SCAN: 4.26 eV (4.22).", "For the gap, VASP ran HSE06 on a coarse k-mesh. Its gap is corrected by the change in our DFT code's from that mesh to the ground state's, which is under 0.01 eV."], "run_times": {"this_calculation": ["The learned potential PET-OMat, finite-difference Hessian to precondition DFT's relaxation (8 atoms): 10 s on 4 vCPUs (AMD EPYC).", "Our DFT code, HSE06 single point with band energies (8 atoms, 25 k-points, bands at 2 k-points): 7 s on 16 vCPUs (AMD EPYC)."]}}, {"of": "a study of the band edges with spin–orbit coupling", "report": ["VASP calculated the crystal again in r²SCAN with spin–orbit coupling, self-consistently and with no atom moved. VASP's levels were taken at the k-points of our DFT code's edges. The bands without the coupling are our DFT code's.", "Band gap with the coupling: 4.22 eV, indirect, from a point near k = (0.33, 0.38, 0.27) to the zone-boundary point k = (0.5, 0, 0.5). Here k is in the reciprocal axes of the conventional cell.", "Without the coupling, neither edge is a threefold level that lies clear of the other bands, so no split-off energy is given.", "The crystal has an inversion, which with time reversal keeps every level twofold, so no band's spins are split."]}], "notes_on_the_results": {"notes": ["The gap with spin–orbit coupling is HSE06's, less the 0.02 eV that the coupling takes from the gap in r²SCAN on this structure.", "The remaining notes are on the crystal's structure and ground state.", "Another structure of this formula, one from Alexandria in space group R-3m too but with its atoms arranged differently, lies 95 meV per atom below the crystal."], "on_the_method": {"known_error": "In our tests on ten ionic halides to which it gave 4 to 6 eV, HSE06 was 1.1 to 2.6 eV narrower than the measured band gap."}}, "run_times": {"this_property": ["Our DFT code, HSE06 single point with band energies (8 atoms, 50 k-points, bands at 3 k-points): 11 s on 16 vCPUs (AMD EPYC).", "Our DFT code, r²SCAN+SOC single point with band energies (8 atoms, 108 k-points, with a search for the band edges over many further k-points): 6 s on 16 vCPUs (AMD EPYC).", "Together these used 4.5 vCPU-minutes.", "Of these, the runs added for a study of the band edges with spin–orbit coupling (methods run: r²SCAN+SOC) used 96 vCPU-seconds.", "A calculation may also rest on runs that weren't added for it."]}}